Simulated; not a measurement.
{"formula": "ThPtGa", "space_group": "P-62m", "property": "dilute substitutional solute", "of": {"solute": "Si"}, "method": {"name": "r²SCAN supercell, relaxed in a fixed cell and corrected for its strain", "program": "dft", "known_error": "In pure non-magnetic metals, plain r²SCAN missed 22 measured heats of solution by 0.13 eV on average and up to 0.5, 32 changes of volume by 0.6 Å³ and up to 3.8, with transition metals' the worst, and 18 bindings with a vacancy by 0.07 eV and up to 0.2, and all three heats at saturation were 0.3 to 0.7 eV too high; no compound was checked."}, "notes": ["One atom of Si took the place of one of Ga or Pt or Th in a supercell of 54 atoms that repeats every 11.0 Å, and the atoms were relaxed in the fixed cell. Each of four unlike sites was calculated.", "An element's sites are numbered in the order in which the structure lists them.", "The values leave out spin–orbit coupling."], "caution": "The crystal's structure or ground state is in some doubt; see the notes after the results.", "structure": {"cell": {"a": 7.347, "c": 4.092}, "sites": [["Th", "3f", 0.4146, 0, 0], ["Pt", "1a", 0, 0, 0], ["Pt", "2d", "1/3", "2/3", 0.5], ["Ga", "3g", 0.7609, 0, 0.5]], "relaxed_in": "r²SCAN", "starting_structure": "a calculated one from the Materials Project"}, "values": {"replaces": "Ga", "heat_of_solution_from_its_element_eV": -0.45, "chemical_potential_of_the_replaced_atom_for_that_heat_from_its_element_eV": -0.79, "heat_of_solution_at_saturation_eV": 0.72, "change_of_volume_Å3_per_solute_atom": -1.4}, "ground_state": {"method": "r²SCAN", "program": "dft", "energy_above_hull_meV_per_atom": 0, "magnetic_order": "none"}, "notes_on_the_results": {"notes": ["Its heat of solution on Ga is −0.45 eV, counted from Si (space group Fd-3m), so dissolving it gives off heat. That is for the growth of the host that favours the solute most, with a chemical potential, counted from the element at 0 K, of −0.79 eV for Ga, in equilibrium with solid ThPt from the Materials Project. The heat would be 0.05 eV on Pt2, 0.86 eV on Pt1 and 1.49 eV on Th, in the growth that favours each. So those differences needn't be site preferences. The Si prefers the site of Ga to that of Pt2 by 0.51 eV where the host is grown poorest in Ga or Pt or Th. At saturation the heat on Ga is 0.72 eV, with chemical potentials, counted from the elements at 0 K, of −0.86 eV for Si and −0.48 eV for Ga, in equilibrium with solid ThPtSi from the Materials Project. The higher the heat at saturation, the less dissolves.", "With the Si on Ga, relaxing moves the nearest atoms: 4 Pt by 0.06 Å inwards on average; 2 Ga by 0.02 Å outwards. The Si ends 0.04 Å off the site, and as nearest neighbours has 4 Pt at 2.59 to 2.85 Å and 2 Ga at 3.03 Å. By the cell's stress and the host's bulk modulus, each atom of Si would shrink the crystal by 1.4 Å³, or 7% of a mean atom's volume. This state has no moments, and no run started with one on the solute.", "On Pt2 the Si would change the volume by +2.7 Å³, and has 3 Ga at 2.88 Å and 6 Th at 3.05 Å. On Pt1 it would change the volume by +4.0 Å³, and has 6 Ga at 2.72 Å and 3 Th at 3.05 Å. On Th it would change the volume by −9.2 Å³, ends 0.79 Å off the site, and has 3 Pt at 2.52 to 2.55 Å and 2 Ga at 2.77 Å.", "No site between the atoms was calculated. Each cell was relaxed again after the Si had been pushed 0.3 Å off its place, so that no symmetry could hold it. That gained no more than 0.02 eV. A lower form may still have been missed. Zero-point motion and the entropy of vibrations are left out.", "The remaining notes are on the crystal's structure and ground state.", "Learned potentials relaxed some other structures of this formula and put them higher, and DFT didn't calculate them, so one may still be lower."]}, "run_times": {"this_property": ["Choice of a supercell: 2 s on 16 vCPUs (AMD EPYC).", "r²SCAN single point, 11 runs: from 82 s (9 atoms, 1,050 k-points) to 6.4 min (54 atoms, 175 k-points) on 16 vCPUs (Intel Xeon), summing to 35 min.", "r²SCAN relaxation in a fixed cell, 12 runs (54 atoms, 3×3×3 k-mesh): from 52 s (4 steps) to 4.9 min (8 steps) on 16 vCPUs (Intel Xeon), summing to 32 min.", "Together these used 18 vCPU-hours.", "Its runs, timed or not, include those on the perfect crystal, but not any shared ones behind its elements' energies and its competing phases."]}}